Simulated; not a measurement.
{"formula": "Cu3Sn(PO4)4", "space_group": "Pm", "property": "surface energy and band edges", "of": {"face": "(1 0 -1)", "terminations": ["3 O, with Sn at 0.57 Å beneath it as cut", "2 O, with O at 0.22 Å beneath it as cut"]}, "method": {"name": "r²SCAN on a slab", "program": "dft"}, "notes": ["The cut breaks 1.5 Cu–O (1.83 Å) and 1.5 Sn–O (2.02 Å) bonds per nm², for the two new faces together.", "The slab's two sides differ, so its energy and stress are their means, and any pair of numbers is in the order of the terminations.", "The slab is bare and stoichiometric. A learned potential (PET-OMat) chose its cut.", "The values leave out spin–orbit coupling.", "The remaining notes are on the crystal's structure and ground state.", "r²SCAN can choose the wrong magnetic order, or give one to a crystal that really has none."], "caution": "Some of these results are doubtful; see the notes after them.", "values": {"mean_surface_energy_J_per_m2": null, "ionisation_energy_eV": null, "electron_affinity_eV": null}, "structure": {"cell": {"a": 5.027, "b": 5.987, "c": 9.917, "beta": 92.35}, "sites": [["Cu", "1a", 0, 0, 0], ["Cu", "1a", 0.243, 0, 0.4977], ["Cu", "1b", 0.5023, 0.5, 0.8861], ["Sn", "1b", 0.8362, 0.5, 0.403], ["P", "1a", 0.4342, 0, 0.8051], ["P", "1a", 0.8019, 0, 0.2883], ["P", "1b", 0.2995, 0.5, 0.59], ["P", "1b", 0.961, 0.5, 0.0789], ["O", "1a", 0.0993, 0, 0.3221], ["O", "1a", 0.1347, 0, 0.8309], ["O", "1a", 0.4632, 0, 0.6527], ["O", "1a", 0.76, 0, 0.1345], ["O", "1b", 0.031, 0.5, 0.2321], ["O", "1b", 0.2631, 0.5, 0.7407], ["O", "1b", 0.5934, 0.5, 0.5608], ["O", "1b", 0.6564, 0.5, 0.0583], ["O", "2c", 0.0946, 0.299, 0.0132], ["O", "2c", 0.1354, 0.3084, 0.5175], ["O", "2c", 0.5842, 0.2, 0.8712], ["O", "2c", 0.6602, 0.2052, 0.3507]], "relaxed_in": "r²SCAN", "starting_structure": "a calculated one from the Materials Project", "slab": {"atoms": 240, "thickness_A": 22.8, "surface_cell": {"a": 10.93, "b": 11.97, "gamma": 90.0}}}, "ground_state": {"method": "r²SCAN", "program": "dft", "energy_above_hull_meV_per_atom": 80, "magnetic_order": "antiferromagnetic"}, "notes_on_the_results": {"notes": ["Those differ slightly, which adds to the error of any difference between the runs, and can by itself fail a check.", "As cut, the slab has an electric field inside, from a polar cut or from charge that passes between its sides, and it wasn't relaxed. Another termination of this face needn't have one. Such a field tilts a slab's levels, and makes its energy depend on its thickness. So its figures are unreliable, and none is given as a value.", "The remaining notes are on the crystal's structure and ground state.", "Without a U, the gap in r²SCAN of a compound with moments on an open d shell can be several times too narrow."], "on_the_method": {"known_error": "None applies, since it gives no value."}}, "run_times": {"this_property": ["The learned potential PET-OMat, first guess at the structure, which DFT may not use (48 atoms): 13 s on 4 vCPUs (Intel Xeon).", "The learned potential PET-OMat, screening and relaxations of candidate slabs, 7 runs: from 8 s (at most 96 atoms) to 17 min (at most 200 atoms, 9 faces) on 16 vCPUs, summing to 40 min.", "r²SCAN single point, 19 runs (spin-polarised): from 39 s (48 atoms, 72 k-points) to 22 min (96 atoms, 66 k-points, cell with vacuum) on 16 vCPUs, summing to 1.9 h.", "r²SCAN single point, 6 runs (spin-polarised, cell with vacuum): from 13 min (192 atoms, 30 k-points) to 79 min (240 atoms, 25 k-points) on 32 vCPUs, summing to 3.9 h.", "r²SCAN relaxation in a fixed cell (144 atoms, 6 k-points, spin-polarised, cell with vacuum, 9 steps): 2.9 h on 16 vCPUs (Intel Xeon).", "r²SCAN relaxation in a fixed cell, 5 runs (spin-polarised, cell with vacuum): from 1.7 min (48 atoms, 15 k-points, 9 steps) to 31 min (96 atoms, 32 k-points, 9 steps) on 16 vCPUs, summing to 57 min.", "r²SCAN relaxation in a fixed cell, 3 runs (16 k-points, spin-polarised, cell with vacuum): from 20 min (144 atoms, 7 steps) to 47 min (240 atoms, 6 steps) on 32 vCPUs (Intel Xeon), summing to 88 min.", "r²SCAN single point with band energies (192 atoms, 30 k-points, bands at 12 k-points, spin-polarised, cell with vacuum): 17 min on 32 vCPUs (Intel Xeon).", "r²SCAN single point with band energies, 2 runs (48 atoms, bands at 1 k-point, spin-polarised): 20 s (16 k-points) and 52 s (54 k-points) on 16 vCPUs.", "HSE06 single point with band energies (48 atoms, 16 k-points, bands at 2 k-points, spin-polarised): 4.8 min on 32 vCPUs (Intel Xeon).", "HSE06 single point, 2 runs (144 atoms, spin-polarised, cell with vacuum): 15 min (4 k-points) and 40 min (6 k-points) on 32 vCPUs.", "HSE06 single point (48 atoms, 12 k-points, spin-polarised, cell with vacuum): 3.9 min on 16 vCPUs (AMD EPYC).", "Together these used 318 vCPU-hours.", "These runs were for 4 cuts of its faces together."]}}